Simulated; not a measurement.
{"formula": "Y0.75Gd1.25O3", "space_group": "Ia-3", "property": "random alloy", "of": {"alloy": "(Y1-xGdx)2O3", "x": 0.625}, "method": {"name": "r²SCAN on a special quasirandom cell of 40 atoms, at 0 K and without the entropy of mixing; the gap is HSE06's without spin–orbit coupling, from that cell's highest filled level to its lowest empty one", "program": "The DFT code, and icet 4.0 for the arrangement"}, "notes": ["The gap is that of one small arrangement, whose outermost levels may lie on a few atoms, so it can differ in a larger cell.", "r²SCAN can choose the wrong magnetic order for an end member, or give one to a crystal that really has none.", "The distances are means over each shared site's 6 nearest atoms.", "Y is spread evenly over 2 kinds of site, though real atoms may prefer one.", "The formation energy is relative to ferromagnetic hcp Gd, hcp Y (ferromagnetic in r²SCAN, unlike the real metal; the moments lower it by about 40 meV per atom) and O₂ molecules."], "values": {"band_gap_eV": 5.28, "mixing_energy_meV_per_atom": 2.2, "interaction_parameter_eV_per_shared_site": 0.024, "formation_energy_eV_per_atom": -3.776, "net_spin_moment_μB_per_atom": null, "mean_sizes_of_spin_moments_in_atomic_spheres_μB": {"Gd": 6.85}, "density_g_per_cm3": 6.7, "volume_Å3_per_atom": 15.44, "volume_above_vegards_law_percent": 0.0, "mean_nearest_neighbour_distances_Å": {"Y–O": 2.29, "Gd–O": 2.32}}, "structure": {"cell": {"a": 10.729}, "sites": [[{"Y": 0.375, "Gd": 0.625}, "8a", 0, 0, 0], [{"Y": 0.375, "Gd": 0.625}, "24d", 0.2818, 0, 0.25], ["O", "48e", 0.0992, 0.141, 0.6296]], "relaxed_in": "r²SCAN", "starting_structure": "one between the relaxed Y2O3 and Gd2O3, both begun in the structure of Y2O3, which is a measured one from the Crystallography Open Database"}, "ground_state": {"method": "r²SCAN", "program": "dft", "energy_above_hull_meV_per_atom": 2}, "notes_on_the_results": {"notes": ["The cell's spins were started in the ferrimagnetic order that was found for Gd2O3. No other start was tried, so a lower state may exist, and a real alloy's spins may be disordered. The mixing energy is taken from each end member's own lowest state, which for Y2O3 has no moments.", "The cell's net moment of 0.35 μB per atom doesn't count as a value, since it depends on how this one arrangement shares the atoms between the two directions of spin.", "The structure is the supercell's average, in Y2O3's symmetry, and the atoms lie up to 0.05 Å from its sites. A learned potential took the relaxation's first steps, and DFT finished it.", "Another structure of this formula, one from the Materials Project in space group I2_12_12_1, lies 2 meV per atom below the crystal, which counts as a tie, and has nearly the same volume."], "on_the_method": {"known_error": "In our tests on crystals other than halides to which it gave 4 to 6 eV, HSE06 missed 14 measured band gaps by 0.4 eV on average, nearly always too narrow, and 28 edges of absorption by as much, either way."}}, "run_times": {"this_property": ["The learned potential PET-MAD, first guess at the structure, which DFT may not use (40 atoms): 13 s on 4 vCPUs (AMD EPYC).", "r²SCAN single point, 3 runs (40 atoms): from 15 s (4×4×4 k-mesh) to 1.8 min (16 k-points, spin-polarised, light settings) on 4 vCPUs, summing to 3.0 min.", "r²SCAN single point, 59 runs (spin-polarised): from 18 s to 3.5 min (both of those: 40 atoms, 3×3×3 k-mesh, light settings) on 16 vCPUs, summing to 93 min.", "r²SCAN relaxation, 3 runs (40 atoms, 3×3×3 k-mesh): from 12 s (4 steps) to 8.0 min (spin-polarised, 4 steps) on 16 vCPUs, summing to 10 min.", "r²SCAN single point with band energies, 2 runs (40 atoms, 3×3×3 k-mesh): 2 s (bands at 12 k-points) and 3 s (bands at 26 k-points) on one H100 GPU.", "r²SCAN single point with band energies, 4 runs (40 atoms, 4×4×4 k-mesh, spin-polarised): from 1.9 min (bands at 22 k-points) to 9.7 min (bands at 81 k-points) on 16 vCPUs, summing to 23 min.", "The learned potential PET-OMat, first guess at the structure, which DFT may not use (40 atoms): 9 s on 4 vCPUs (Intel Xeon).", "The learned potential PET-OMat, relaxations of the shaken end members, with the choice of their supercell (40 atoms): 22 s on 4 vCPUs (AMD EPYC).", "icet and the learned potential PET-OMat, search for a special quasirandom structure, and its relaxation to start DFT from (40 atoms): 52 s on 4 vCPUs (AMD EPYC).", "HSE06 single point with band energies (40 atoms, 2×2×2 k-mesh, bands at 2 k-points, spin-polarised): 10 min on 32 vCPUs (Intel Xeon).", "Together these used 40 vCPU-hours and 5 s of an H100.", "Its runs, timed or not, include those on its pure end members."]}}